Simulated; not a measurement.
{"property": "capture of carriers at a defect's level", "host": "crystalline InGaZnO₄, with Ga and Zn ordered in rows", "formula": "InGaZnO4", "space_group": "P2/m", "defect": "Mg on a site of Zn next to W on a site of In", "symbol": "Mg_Zn–W_In", "level": "(+3/+2)", "lies_on": "site 2 of In's 2 kinds (6 O at a mean 2.19 Å in the crystal)", "series": ["Capture at the levels of Mg_Zn–W_In in crystalline InGaZnO₄, with Ga and Zn ordered in rows", "Capture at the (+3/+2) level of Mg_Zn in crystalline InGaZnO₄, with Ga and Zn ordered in rows, alone and with a neighbouring defect", "Capture at the (+3/+2) level of W_In in crystalline InGaZnO₄, with Ga and Zn ordered in rows, alone and with a neighbouring defect"], "method": "Every value is calculated by DFT, and not measured, in our plane-wave PAW DFT code. Each is under its method's name: the screened hybrid HSE06; DD-r²SCAN, which is r²SCAN with a share of 1/ε∞ = 0.247 of unscreened exact exchange; the middle-range hybrid HISS; or plain r²SCAN, whose gap is too narrow. The cell has 168 sites, on r²SCAN's lattice, with one mean-value k-point and smooth cutoffs centred on 510 eV (HSE06 and HISS) and 540 eV (DD-r²SCAN and r²SCAN). Each charge's start came from a search of many sites, shapes and spins in r²SCAN and HSE06, on an earlier build. HSE06 relaxed those starts. To find two states that a downhill path joins, one charge's structure is then given the other charge and relaxed. Each method relaxed both states at those spins, and followed each along the line through the minima, with closed shells kept unpolarised. Lower electronic states were searched for at both minima's structures, and not at the other points. The points take a looser SCF tolerance than the default, which moved a test's energy by under 0.2 meV. Where the carrier leaves its orbital on the defect, the difference of the two curves is extended as a straight line. Levels have Kumagai and Oba's correction (Phys. Rev. B 89, 195205), and count from that method's own band edges. The ions beyond the cell are added, as a second vibration that a point charge displaces, to the relaxation energies, Huang–Rhys factors, light, barriers and cross-sections. Cross-sections follow Alkauskas, Yan and Van de Walle (Phys. Rev. B 90, 075202), on each method's anharmonic curves. All take HSE06's electron–phonon coupling with the bands within 26 meV of the edge, uncorrected for the cell's charge, and a point charge's Sommerfeld factor at HSE06's harmonic mean mass. That analysis is by our own code. There is no spin–orbit coupling, dispersion term, vibrational entropy or narrowing of the gap by vibrations.", "lab_check": {"result": "This kind missed most of the marks that were set before it was compared with measurements. Only its levels passed. The figures are HSE06's, mostly for Si, Ge and GaN, and no gate oxide or silicon nitride was checked.", "levels": "Passed in HSE06 and DD-r²SCAN, and missed in the other two. 55 of 57 were found, and missed by 0.13 eV on average (10% of the gap), and by up to 0.67. DD-r²SCAN's missed by 0.13, HISS's by 0.18 and r²SCAN's by 0.28. Differences within a host missed by 0.14 eV, which is 90% of their mean size, though those over 0.2 eV had the right sign in 93% of pairs. The only three in oxides (Ga₂O₃ and ZnO) were all about 0.4 eV too shallow (34 to 71% of their depth). HSE06's gaps of GaN and AlN are 8% too narrow, and the other hybrids' 5 to 16% too wide. Oxides' gaps may be further off.", "relaxation_energies": "Missed. 20 were too large by 0.17 eV on average (53% of the measured mean), as an offset and not a factor, and the other hybrids' were larger still. In GaN about 0.07 eV of that comes from how the measured ones are defined. Changes within a host were good to 28%, and those over 0.1 eV had the right sign in 96% of pairs. Ten phonon energies were 37% too low, largely as they leave out the ions beyond the cell.", "light": "Missed. All 16 energies were too low, by 0.45 eV on average (17%; DD-r²SCAN's missed by 12% and HISS's by 11%) and by up to 1.3 in ZnO, though changes over 0.2 eV within a host all had the right sign. Ten widths in GaN were within 11% on average, but their order was unreliable.", "cross_sections": "Missed badly. 30 of 44 got a value. The 16 that release under three times their relaxation energy were off by a median factor of 10, and by up to 10⁵. The other 14 were off by a median factor of about 6,000, and by up to 10¹⁰ or more, nearly all too low, as were all 7 at attractive centres.", "barriers": "Missed. The cross-sections' own had a value for only 11, which missed by 0.02 eV on average, or as much as their size. Of the 16 classical barriers on the curves, 8 were under 0.1 eV, and the rest were 0.12 to 2.3 eV. So a high barrier or a small cross-section here doesn't show that the real capture is slow."}, "known_error": "A random sample, of 69 levels of 25 defects, was repeated in HSE06 in a cell about twice as large, at one k-point. In gaps over 2 eV the levels moved by 0.3% of the gap on average, the relaxation energies by 1.5% of their mean and the barriers by 5% of theirs. In narrower gaps those were 1.3%, 7% and 27%, the last mostly in a few cases. Cross-sections typically moved under twofold, but at worst by over 10⁵ (in Ge). By the later, fuller set of those repeats, about one in nine distances between the minima, and one in seven Huang–Rhys factors, moved by 10% or more. Searching 26 crossings in all coordinates changed their barriers by about 20% of their mean, and lowered 5 by over 0.1 eV. In a small cell, VASP's HSE06 repeated 172 sums of the two relaxation energies to 0.3% of their mean in the wider gaps, and to 0.5% in the narrower. In one more it ended in another electronic state, and was 55% higher. A barrier that rests on an extended curve is rough. Searching 61 defects again, with three times the random moves, found a lower state at 7 of their 183 stable charges (4%).", "definitions": "Q is the mass-weighted distance along the straight line from the higher charge's minimum (x = 0) to the lower's (x = 1). A charge's relaxation energy is its energy at the other's structure above its own minimum. Its phonon energy is from the cell's curvature along Q about that minimum, and its Huang–Rhys factor counts the phonons in its relaxation. A barrier on the curves is the least classical energy at which the two states meet, with the carrier at its band's edge. Tunnelling or a crossing off the line can make a real activation energy far lower, and a repulsive centre's field adds to it. Marcus's is (released − λ)²/4λ, for the mean relaxation energy λ, where the two are within twofold. A capture is inverted if it releases more than the final charge's relaxation energy. Light's energies are vertical ones, between the level and that band's edge. They're given where they lie in the gap and both charges keep the carrier on the defect, and don't show that it glows. A width is at half height, for a Gaussian. It takes one vibration along the line for all those in the cell, and so is narrower than they would give wherever soft and stiff ones both take part. A cross-section is for direct capture by many phonons alone, into one final structure, and is the coefficient over √(3kT/m), with the density-of-states mass. It leaves out capture through excited or hydrogen-like states, other vibrations, Auger capture and light, so a real one can be far larger. The carrier is taken to be in its band, though many oxides trap holes by themselves. A host's atom between the sites, with an empty site beside it, has sometimes just swung aside by about 1 Å, with its bonds whole. A small v is a vacancy.", "notes_with_values_in_HSE06_unless_they_name_another_method": ["Some of these results are doubtful; see the notes after them."], "band_gap_eV": {"HSE06": 3.02, "DD-r²SCAN": 4.08, "HISS": 4.04, "r²SCAN": 1.79}, "level_above_valence_band_eV": {"HSE06": 2.1, "DD-r²SCAN": 2.53, "HISS": 2.44, "r²SCAN": 1.29}, "distance_between_the_minima_u½Å": {"HSE06": 7.9, "DD-r²SCAN": 7.71, "HISS": 6.95, "r²SCAN": 7.85}, "longest_move_of_an_atom_Å": {"HSE06": 0.52, "DD-r²SCAN": 0.48, "HISS": 0.47, "r²SCAN": 0.53}, "part_of_each_relaxation_energy_from_ions_beyond_the_cell_eV": 0.26, "states": [{"charge": 3, "net_spin_μB": 0, "structure_in_HSE06": "One W lies on a 6-fold site of In, with 6 O at 1.84 to 2.06 Å. One Mg lies on a 5-fold site of Zn, with 5 O at 1.95 to 2.13 Å. Those two atoms are 3.66 Å apart. Of the host's other atoms, these have drawn together: In–O from 3.38 to 2.37 Å.", "relaxation_energy_eV": {"HSE06": 1.11, "DD-r²SCAN": 1.19, "HISS": 1.24, "r²SCAN": 0.97}, "phonon_energy_meV": {"HSE06": 17, "DD-r²SCAN": 18, "HISS": 19, "r²SCAN": 17}, "Huang_Rhys_factor": {"HSE06": 53.0, "DD-r²SCAN": 56.0, "HISS": 56.0, "r²SCAN": 46.0}}, {"charge": 2, "net_spin_μB": 1, "structure_in_HSE06": "One W lies on a 6-fold site of In, with 6 O at 1.91 to 2.04 Å. One Mg lies on a 5-fold site of Zn, with 5 O at 1.95 to 2.18 Å. Those two atoms are 3.63 Å apart.", "relaxation_energy_eV": {"HSE06": 1.17, "DD-r²SCAN": 1.28, "HISS": 1.33, "r²SCAN": 0.87}, "phonon_energy_meV": {"HSE06": 16, "DD-r²SCAN": 16, "HISS": 17, "r²SCAN": 16}, "Huang_Rhys_factor": {"HSE06": 60.0, "DD-r²SCAN": 67.0, "HISS": 67.0, "r²SCAN": 43.0}}], "electron_capture": {"reaction": "Mg_Zn–W_In(+3) + e⁻ → Mg_Zn–W_In(+2)", "centre": "attractive", "energy_released_eV": {"HSE06": 0.92, "DD-r²SCAN": 1.55, "HISS": 1.6, "r²SCAN": 0.5}, "barrier_rests_on_an_extended_curve_in": "DD-r²SCAN, HISS and r²SCAN", "barrier_on_the_curves_eV": {"HSE06": 0.02, "DD-r²SCAN": 0.02, "HISS": 0.02, "r²SCAN": 0.09}, "Marcus's_barrier_eV": {"HSE06": 0.01, "DD-r²SCAN": 0.02, "HISS": 0.02, "r²SCAN": 0.05}, "emitted_light_eV": {"DD-r²SCAN": 0.27, "HISS": 0.28}, "absorbed_light_that_frees_the_carrier_eV": {"HSE06": 2.02, "DD-r²SCAN": 2.74, "HISS": 2.84, "r²SCAN": 1.47}, "doubts_on_the_cross_section": "With the coupling at Mg_Zn–W_In(+3) instead, HSE06 gives 1.2e-14 cm². A value over 1.7e-13 cm² passes what s-wave scattering allows at 300 K, so it only shows that the capture is very fast.", "direct_multiphonon_cross_section_at_300_K_cm²": {"HSE06": 3.6e-13, "DD-r²SCAN": 3.3e-13, "HISS": 2.8e-13, "r²SCAN": 2.8e-14}, "its_range_among_the_hybrids_in_decades": 0.1, "in_HSE06": {"coupling_eV_per_u½Å": 0.02, "coupling_taken_at": "Mg_Zn–W_In(+2)", "Sommerfeld_factor_at_300_K": 21.0, "coefficient_at_300_K_cm³_per_s": 8.4e-06, "cross_section_cm²": {"150 K": 6.5e-13, "450 K": 2.5e-13}, "its_activation_energy_near_300_K_eV": -0.02}}, "hole_capture": {"reaction": "Mg_Zn–W_In(+2) + h⁺ → Mg_Zn–W_In(+3)", "centre": "repulsive", "energy_released_eV": {"HSE06": 2.1, "DD-r²SCAN": 2.53, "HISS": 2.44, "r²SCAN": 1.29}, "barrier_on_the_curves_eV": {"r²SCAN": 0.05}, "Marcus's_barrier_eV": {"HSE06": 0.2, "DD-r²SCAN": 0.34, "HISS": 0.26, "r²SCAN": 0.04}, "emitted_light_eV": {"HSE06": 0.99, "DD-r²SCAN": 1.34, "HISS": 1.2, "r²SCAN": 0.33}, "its_width_at_0_K_eV": {"HSE06": 0.36, "DD-r²SCAN": 0.37, "HISS": 0.39}, "absorbed_light_that_frees_the_carrier_eV": {"DD-r²SCAN": 3.81, "HISS": 3.77}, "doubts_on_the_cross_section": "The coupling along the line is very weak, as it is where symmetry forbids it, so other vibrations, or a band just past the edge, may carry the capture. A point charge overstates the repulsion of so heavy or weakly screened a carrier.", "direct_multiphonon_cross_section_at_300_K_cm²": {"HSE06": "under 1e-24", "DD-r²SCAN": "under 1e-24", "HISS": "under 1e-24", "r²SCAN": 2.7e-22}, "in_HSE06": {"coupling_eV_per_u½Å": 0.0018, "coupling_taken_at": "Mg_Zn–W_In(+3)", "Sommerfeld_factor_at_300_K": 1.3e-06}}, "agreement_between_methods": {"the_level_lies": {"in the gap's upper half": "HSE06, DD-r²SCAN, HISS and r²SCAN"}, "the_lower_barrier_on_the_curves_is": {"the electron's": "HSE06, DD-r²SCAN and HISS", "neither, within 0.05 eV or both too high": "r²SCAN"}, "the_electron's_capture_is": {"not inverted": "HSE06 and r²SCAN", "inverted": "DD-r²SCAN and HISS"}, "the_hole's_capture_is": {"inverted": "HSE06, DD-r²SCAN, HISS and r²SCAN"}, "range_of_λ_among_the_hybrids_as_percent_of_its_mean": 12}, "atoms_in_HSE06": {"orbital_that_takes_the_carrier": "By Löwdin's projections at x = 0.4 and one k-point, which can make like atoms differ, it has 66% on W1 (mostly d), and 1% on the half of the atoms that is furthest from the defect.", "bonds_and_near_distances_that_change_most_Å_from_+3_to_+2": ["In1–O5 2.373 → 3.285", "In2–O11 2.571 → 3.317", "Ga2–O11 2.964 → 2.253", "Ga1–O5 2.931 → 2.257", "O1–In1 2.872 → 2.331", "In2–O2 2.556 → 2.331"], "columns": "atom | place at x = 0, in Å from the defect's middle | move to x = 1, in Å | moments at x = 0 and 1, in μB | Bader charges likewise", "nearest_atoms": ["W1 | 0.81 0.49 1.56 | 0.03 -0.04 -0.03 | 0.00 0.79 | 3.25 2.91", "Mg1 | -0.81 -0.49 -1.56 | 0.01 -0.01 0.01 | 0.00 0.00 | 1.75 1.75", "O1 | -0.41 1.32 2.65 | -0.23 0.01 -0.04 | 0.00 0.03 | -1.20 -1.31", "O2 | -0.49 -0.30 0.51 | -0.09 -0.06 0.03 | 0.00 -0.01 | -1.26 -1.33", "O3 | 0.98 -1.08 2.59 | -0.11 -0.19 0.03 | 0.00 0.03 | -1.24 -1.31", "O4 | -0.89 -2.43 -1.79 | 0.01 -0.01 0.02 | 0.00 0.00 | -1.41 -1.42", "O5 | -2.55 0.37 -1.27 | 0.04 0.04 -0.49 | 0.00 0.00 | -1.42 -1.42", "O6 | 0.88 0.50 -1.81 | 0.01 -0.01 0.04 | 0.00 0.00 | -1.40 -1.41", "O7 | 0.90 2.14 0.46 | -0.07 0.06 0.01 | 0.00 0.03 | -1.30 -1.31", "O8 | 2.36 1.34 2.51 | -0.09 -0.06 0.00 | 0.00 -0.01 | -1.29 -1.27", "O9 | 2.33 -0.34 0.46 | 0.00 -0.09 0.02 | 0.00 0.03 | -1.32 -1.31", "O10 | -0.97 -0.51 -3.68 | 0.07 -0.04 -0.05 | 0.00 0.00 | -1.38 -1.38", "Ga1 | -2.50 0.43 -4.20 | 0.00 -0.01 0.18 | 0.00 0.00 | 1.96 1.99", "In1 | -2.64 0.40 1.10 | 0.13 0.07 0.42 | 0.00 0.00 | 1.99 1.98", "In2 | -0.85 -2.50 1.76 | 0.03 0.04 -0.24 | 0.00 0.00 | 1.98 1.98", "O11 | -0.71 -2.33 4.33 | -0.04 -0.04 0.52 | 0.00 0.00 | -1.33 -1.33", "Ga2 | -0.81 -2.40 7.29 | 0.02 0.01 -0.19 | 0.00 0.00 | 1.97 1.99"]}, "curves_in_HSE06": {"columns": "x | Q in u½Å | the cell's energy in eV above its own minimum, of Mg_Zn–W_In(+3) | of Mg_Zn–W_In(+2). Brackets mark a point that the curve leaves out, as one charge's electrons are changing their state there or before it, and a dash one that wasn't obtained.", "points": ["-0.67 | -5.27 | 2.693 | –", "-0.55 | -4.34 | 1.473 | –", "-0.41 | -3.21 | 0.630 | –", "-0.32 | -2.52 | 0.337 | (1.416)", "0.00 | 0.00 | 0.000 | 0.909", "0.20 | 1.58 | 0.063 | 0.619", "0.40 | 3.16 | 0.199 | 0.388", "0.60 | 4.74 | 0.371 | 0.201", "0.80 | 6.32 | 0.577 | 0.060", "1.00 | 7.90 | 0.847 | 0.000", "1.32 | 10.43 | 1.612 | 0.276", "1.45 | 11.47 | 2.165 | 0.645", "1.61 | 12.74 | 3.203 | 1.470", "1.75 | 13.83 | 4.591 | 2.685"]}, "host_crystal": {"primitive_cell_Å": ["6.6346 0.0248 0.0275", "-1.6479 2.8543 0.0000", "1.6985 0.9806 8.6074"], "supercell_matrix": [[-2, -3, 1], [0, 3, -1], [-1, -3, -1]], "nearest_image_Å": 13.2, "means_over_directions_in_r²SCAN": {"optical_permittivity": 4.05, "static_permittivity": 11.9, "mean_longitudinal_optical_phonon_meV": 70}, "masses_of_one_band_and_valley_in_HSE06": {"electron": {"density_of_states": 0.25, "harmonic_mean": 0.25}, "hole": {"density_of_states": 2.1, "harmonic_mean": 1.7}}}, "notes_on_the_results": {"notes_with_values_in_HSE06_unless_they_name_another_method": ["This Mg_Zn–W_In(+2) lies 0.02 eV above the lowest that was found at that charge, which lies on site 1 of In's 2 kinds (6 O at a mean 2.19 Å in the crystal). The level between the two charges' lowest states, which needs a change of site, is at 2.08 eV from the valence band's edge.", "In HSE06, DD-r²SCAN and r²SCAN the charge correction of Mg_Zn–W_In(+3) is large or fits poorly, so the level is less sure.", "In r²SCAN the relaxation energy of Mg_Zn–W_In(+2) is from a calculated point that the curves leave out, where the carrier has partly spread. The extended curve passes above it, at 0.98 eV, since the spreading lowers that point and the extension can overshoot, so the electron's barrier is rough."]}, "run_times": ["HSE06 relaxation and search for lower electronic states in our DFT code, 3 runs (168 atoms): 26 to 52 s each on one H100.", "HSE06 in our DFT code: both charges' relaxations, the points of both curves, and the searches for lower electronic states (168 atoms): 245 s on one H100.", "HSE06 relaxation of the perfect supercell, and band edges in the primitive cell, in our DFT code (168 atoms): 20 s on one H200.", "HSE06 electron–phonon couplings with the band edges in our DFT code (168 atoms): 176 s on one H100.", "DD-r²SCAN in our DFT code: both charges' relaxations, the points of both curves, and the searches for lower electronic states (168 atoms): 327 s on one H100.", "DD-r²SCAN relaxation of the perfect supercell, and band edges in the primitive cell, in our DFT code (168 atoms): 27 s on one H200.", "HISS in our DFT code: both charges' relaxations, the points of both curves, and the searches for lower electronic states (168 atoms): 312 s on one H100.", "HISS relaxation of the perfect supercell, and band edges in the primitive cell, in our DFT code (168 atoms): 41 s on one H200.", "r²SCAN in our DFT code: both charges' relaxations, the points of both curves, and the searches for lower electronic states (168 atoms): 1,163 s on 32 vCPUs (AMD EPYC 9755).", "r²SCAN relaxation of the perfect supercell, and band edges in the primitive cell, in our DFT code (168 atoms): 18 s on 32 vCPUs (AMD EPYC)."]}